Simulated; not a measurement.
{"formula": "ZrRhPt", "space_group": "P6_3/mmc", "property": "relaxed structure and formation energy", "method": {"name": "r²SCAN", "program": "our DFT code", "known_error": "On alloys and other crystals with few anions or none in our tests, it missed measured formation enthalpies by 0.05 eV per atom and volumes by 1.5% on average. Its competing phases and elements may have used any of our builds. Put on one zero, their energies agreed within 0.13 meV per atom in nine of ten, but about one magnetic run in fifty ended in another state."}, "notes": ["A learned potential took the relaxation's first steps, and DFT finished it. No distortion of lower symmetry was looked for, except any that an order of spins or orbitals brings, so the crystal may be unstable against one.", "The values with spin–orbit coupling rest on a further run, with no atom moved. All the others leave it out. In our tests on six compounds, our DFT code and VASP differed by 0.01 eV per atom on average in the coupling's effect on the formation energy.", "The hull is built from a list of measured and predicted phases of these elements, in the same method. Most of those were relaxed by a learned potential and then loosely by DFT, which in a few left the potential's cell as it was.", "In our tests the cohesive energies of 22 transition metals missed by 0.4 eV per atom on average, and a compound carries its elements' errors in proportion.", "The states at the Fermi level are averaged over about 0.1 eV.", "The formation energy is relative to ω-Zr (lower in r²SCAN than its usual form), fcc Rh and fcc Pt.", "Our list of phases has no other structure of this formula, so none was compared."], "structure": {"cell": {"a": 4.549, "c": 5.529}, "sites": [["Zr", "2c", "1/3", "2/3", 0.25], ["Rh", "2d", "1/3", "2/3", 0.75], ["Pt", "2a", 0, 0, 0]], "relaxed_in": "r²SCAN", "before_relaxation": {"source": "a calculated one from the Alexandria database", "space_group": "P6_3/mmc", "cell": {"a": 4.592, "c": 5.565}, "sites": [["Zr", "2c", "1/3", "2/3", 0.25], ["Rh", "2d", "1/3", "2/3", 0.75], ["Pt", "2a", 0, 0, 0]]}}, "values": {"formation_energy_eV_per_atom": -0.955, "energy_above_hull_meV_per_atom": 54, "cohesive_energy_eV_per_atom": 6.56, "band_gap_eV": 0.0, "states_at_fermi_level_per_eV_per_atom": 0.56, "unenhanced_sommerfeld_coefficient_mJ_per_K2_per_mol_of_atoms": 1.32, "density_g_per_cm3": 13.04, "volume_Å3_per_atom": 16.52, "magnetic_order": "none", "formation_energy_with_spin_orbit_eV_per_atom": -0.94, "band_gap_with_spin_orbit_eV": 0.0, "states_at_fermi_level_with_spin_orbit_per_eV_per_atom": 0.57, "dimensions_of_bonding": 3, "is_polar": false, "nearest_neighbours_Å": {"Zr–Rh": 2.63, "Pt–Pt": 2.76}, "neighbours": {"Zr": "5 Rh (3 at 2.63 and 2 at 2.76 Å) and 6 Pt at 2.97 Å", "Rh": "5 Zr (3 at 2.63 and 2 at 2.76 Å) and 6 Pt at 2.97 Å", "Pt": "2 Pt at 2.76 Å, 6 Zr at 2.97 Å and 6 Rh at 2.97 Å"}, "shortest_distances_of_other_pairs_Å": {"Zr–Zr": 3.81, "Rh–Rh": 3.81}, "lowest_mixture_of_other_formulas": [{"formula": "ZrRh2Pt", "space_group": "P4/mmm", "share_of_atoms": 0.667, "formation_energy_eV_per_atom": -0.912, "structure_is_from": "Alexandria"}, {"formula": "ZrPt", "space_group": "Cmcm", "share_of_atoms": 0.333, "formation_energy_eV_per_atom": -1.207, "structure_is_from": "the Materials Project"}], "energy_above_that_mixture_meV_per_atom": 54}, "notes_on_the_results": {"notes": ["No lower state came from starting with parallel or opposed spins."]}, "run_times": {"relaxation_and_ground_state": ["The learned potential PET-MAD, first guess at the structure, which DFT may not use (6 atoms): 14 s on 4 vCPUs (AMD EPYC).", "Our DFT code, r²SCAN single point, 9 runs: from 6 s (6 atoms, 448 k-points, light settings) to 18 s (12 atoms, 256 k-points, spin-polarised, light settings) on 4 vCPUs (AMD EPYC), summing to 84 s.", "Our DFT code, r²SCAN single point, 3 runs (12 atoms, spin-polarised, light settings): from 7 s (224 k-points) to 15 s (256 k-points) on 16 vCPUs (AMD EPYC), summing to 36 s.", "Our DFT code, r²SCAN relaxation (6 atoms, 448 k-points, 5 steps): 13 s on 4 vCPUs (AMD EPYC).", "Our DFT code, r²SCAN single point with band energies (6 atoms, 567 k-points, bands at 201 k-points): 11 s on 4 vCPUs (AMD EPYC).", "Our DFT code, r²SCAN single point with density of states (6 atoms, 294 k-points, 2,352-point k-mesh for the density of states): 9 s on 4 vCPUs (AMD EPYC).", "Our DFT code, r²SCAN+SOC single point with density of states (6 atoms, 294 k-points, 2,352-point k-mesh for the density of states): 13 s on 16 vCPUs (AMD EPYC).", "Together these used 22 vCPU-minutes."]}}